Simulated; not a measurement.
{"step": "Ga–O + HF → Ga–F + H–O", "site": "one of the stack's own Ga–O bonds", "place": "0.0 Å into the β-Ga₂O₃ from interface 1, β-Ga₂O₃(-201) under amorphous SiO₂", "stack": "amorphous SiO₂ on β-Ga₂O₃(-201)", "series": ["the reactions of one bond (at Ga58–O185, one of the stack's own Ga–O bonds) in a stack of amorphous SiO₂ on β-Ga₂O₃(-201), by the reagent", "the step X–Y + HF → X–F + H–Y (X and Y are the bond's own atoms), at the bonds of one interface in a stack of amorphous SiO₂ on β-Ga₂O₃(-201), at interface 1, β-Ga₂O₃(-201) under amorphous SiO₂"], "model": "The clean cell has 249 atoms and is 10.6 × 10.6 Å in the plane. It repeats 14 Å of β-Ga₂O₃ and 13 Å of amorphous SiO₂, with no vacuum. The periodic stack has 14 Å of β-Ga₂O₃(-201), at its own lattice, and 13 Å of amorphous SiO₂, with two abrupt interfaces and no hydrogen. The glass was melted and quenched between the crystal's faces, with springs to keep the crystal whole, on the learned potential NEP89, and then annealed on the learned potential PET-MAD, while a restraint kept the layers from polarising along the normal. This one was chosen from 8 that r²SCAN relaxed, by their energies, gaps, built-in fields and odd coordinations. r²SCAN aged it by keeping whichever of 210 local disturbances lowered it, and relaxed its atoms and its period. In r²SCAN its highest filled orbital is a tail state, mostly on one O atom. It is one model of many possible local structures. In HSE06 the clean stack has filled states on O up to 0.4 eV over the crystal's valence edge, which can take a hole from a defect.", "method": "Plane-wave PAW DFT in our DFT code, with waves that fade out about a cutoff of 510 eV and end at 561, the one k-point (¼, ¼, ¼) and 0.01 eV of Gaussian smearing. A model of springs sketched routes for this step, with its possible partners and the sides from which they meet. A learned potential followed those, and proposed 2 routes. The meta-GGA r²SCAN took a single point at each one's top, and relaxed the ends of each, with all atoms free in a fixed lattice. It ran a climbing-image nudged elastic band of five inner images on 2 of them, and the one with about the lowest top is given, with a preference for the named bonds and for low ends. The screened hybrid HSE06 then relaxed that route's ends and band again. The values in the double range-separated hybrid HISS are single points on HSE06's structures. The values in r²SCAN+rVV10 and the GGA RPBE are single points on r²SCAN's structures. The periodic images of each stage's fitted dipole are removed by this study's own model of layered dielectrics. Every functional's start, top and end were solved with a search for lower electronic states. This is one step at one site of one model, and another mechanism can be lower. The energies have no vibrations, tunnelling or temperature.", "known_errors": "Against 10 measured activation energies of H₂'s reaction with dangling bonds and of the H's loss, with zero-point terms, HSE06 was 0.35 eV off on average (16% of their size). That missed our marks, but beat predicting no change between like cases. The others' mean misses were: HISS 0.36 eV (17%), r²SCAN 0.39 eV (18%). At the Si and Ge of a channel, its barriers counted from H₂ in the gas were on average 0.33 eV too low (21%), and its energies to free an H atom 0.48 eV too high (18%). Some of the measured barriers count from H₂ dissolved in the oxide, which could move that first error by 0.1 eV (6%) either way. Those are all in Si, SiGe, SiC or SiO₂, and no other material's, passivant's or step's energy was checked. In 162 cases drawn at random, a wider search from another seed found a top over 0.1 eV lower in r²SCAN for 11, by up to 1.05 eV (65% of its barrier). In 124 cases, VASP's r²SCAN barrier on the same structures differed by 0.01 eV on average (0.9%).", "notes": ["In HSE06 and r²SCAN an atom over 5 Å away moves by over 0.4 Å between the ends, so the energies may include a change in the stack itself."], "conventions": "The reaction energy is the end's less the start's. Each is this route's own local minimum, with the reactants or the products side by side, and their lowest form can lie well under it. Atoms keep their numbers in the clean stack, but for added ones and the site's own H, which follow those, and z runs across the layers. Each near atom is given in one periodic image, so a bond may cross the cell's edge. An IAO charge is an atom's charge in our DFT code's intrinsic atomic orbitals.", "bonds_in_HSE06": {"broken": ["Ga57–O185", "F250–H251"], "formed": ["Ga57–O103", "Ga58–F250", "Ga59–F250", "O185–H251"]}, "barrier_eV": {"HSE06": 1.25, "HISS": 1.4, "r²SCAN": 1.1, "r²SCAN+rVV10": 1.07, "RPBE": 0.89}, "reverse_barrier_eV": {"HSE06": 1.08, "HISS": 1.3, "r²SCAN": 0.99, "r²SCAN+rVV10": 0.96, "RPBE": 0.46}, "reaction_energy_eV": {"HSE06": 0.17, "HISS": 0.09, "r²SCAN": 0.12, "r²SCAN+rVV10": 0.11, "RPBE": 0.42}, "eV over the neutral site alone and HF in the gas": {"start": {"HSE06": 0.24, "HISS": 0.15, "r²SCAN": 0.03, "r²SCAN+rVV10": -0.13, "RPBE": 0.74}, "top": {"HSE06": 1.5, "HISS": 1.55, "r²SCAN": 1.14, "r²SCAN+rVV10": 0.94, "RPBE": 1.62}, "end": {"HSE06": 0.41, "HISS": 0.25, "r²SCAN": 0.15, "r²SCAN+rVV10": -0.02, "RPBE": 1.16}}, "agreement_of_the_functionals": {"spread_of_the_barrier": "0.51 eV, or 41% of HSE06's barrier", "all_give_the_reaction_energy_one_sign": true}, "paths": {"HSE06": {"distance_along_it_angstrom": [0.0, 1.43, 2.41, 3.74, 5.02, 6.62, 7.97], "uncorrected_energy_eV": [0.0, 0.31, 0.54, 0.75, 1.26, 0.54, 0.18], "lengths_angstrom": {"Ga57–O103": [3.24, 3.27, 3.32, 3.39, 3.34, 3.08, 2.04], "Ga57–O185": [1.95, 1.96, 2.0, 2.01, 2.11, 2.35, 3.08], "Ga58–O185": [2.13, 2.16, 2.26, 2.41, 2.59, 2.41, 2.16], "Ga58–F250": [4.24, 3.83, 3.61, 3.15, 2.25, 1.91, 1.97], "Ga59–F250": [6.19, 5.34, 4.89, 4.21, 3.45, 2.14, 1.95], "O185–H251": [2.44, 2.45, 1.85, 1.57, 1.15, 0.97, 0.97], "F250–H251": [0.96, 0.95, 0.94, 0.96, 1.18, 2.83, 3.22]}}, "r²SCAN": {"distance_along_it_angstrom": [0.0, 1.61, 3.3, 4.95, 5.94, 7.04, 8.02], "uncorrected_energy_eV": [0.0, 0.3, 0.58, 1.11, 0.8, 0.29, 0.12], "lengths_angstrom": {"Ga57–O103": [3.27, 3.3, 3.39, 3.37, 3.19, 3.0, 2.05], "Ga57–O185": [1.95, 1.97, 2.02, 2.1, 2.26, 2.43, 3.06], "Ga58–O185": [2.14, 2.17, 2.35, 2.59, 2.55, 2.32, 2.15], "Ga58–F250": [4.25, 3.83, 3.32, 2.27, 1.89, 1.94, 1.97], "Ga59–F250": [6.18, 5.28, 4.41, 3.46, 2.69, 1.99, 1.97], "O185–H251": [2.42, 2.45, 1.66, 1.16, 0.97, 0.98, 0.98], "F250–H251": [0.97, 0.96, 0.96, 1.19, 2.1, 3.13, 3.2]}}}, "hydrogen's_vibrations_in_r²SCAN": {"moving_atoms_with_all_others_held": ["H251"], "harmonic_modes_per_cm": {"start": [809, 944, 3043], "top": [833, 1301, 1557], "end": [567, 1040, 3421]}, "note": "The top's unstable mode needs atoms that are held here, so it isn't among these, and the top's zero-point term keeps a mode too many.", "zero_point_energy_to_add_eV": {"barrier": {"H": -0.068, "D": -0.048}, "reverse_barrier": {"H": -0.083, "D": -0.059}, "reaction_energy": {"H": 0.014, "D": 0.01}}}, "rates": {"about": "Estimates as (kT/h) exp(−barrier/kT), with any zero-point term above, and with no entropy or tunnelling. They are for atoms that already lie as at that end, so the supply of a reactant isn't in them. A barrier under 0.15 eV has none, nor has a path with no top between its ends, or an end that is held or that lies over a dip. The isotope ratio is from the harmonic partition functions of the modes above. An error of 0.1 eV is a factor of 18 at 125 °C, and of 6 at 400 °C.", "forward at 125 °C": {"log10_per_second": {"HSE06": -2.0, "HISS": -3.9, "r²SCAN": -0.1, "r²SCAN+rVV10": 0.2, "RPBE": 2.5}, "spread_in_decades": 6.4, "rate_over_that_with_D_for_every_moving_H": 1.8}, "forward at 400 °C": {"log10_per_second": {"HSE06": 4.3, "HISS": 3.2, "r²SCAN": 5.4, "r²SCAN+rVV10": 5.6, "RPBE": 7.0}, "spread_in_decades": 3.8, "rate_over_that_with_D_for_every_moving_H": 1.4}, "reverse at 125 °C": {"log10_per_second": {"HSE06": 0.3, "HISS": -2.5, "r²SCAN": 1.4, "r²SCAN+rVV10": 1.8, "RPBE": 8.1}, "spread_in_decades": 10.6, "rate_over_that_with_D_for_every_moving_H": 2.2}, "reverse at 400 °C": {"log10_per_second": {"HSE06": 5.7, "HISS": 4.0, "r²SCAN": 6.4, "r²SCAN+rVV10": 6.6, "RPBE": 10.3}, "spread_in_decades": 6.3, "rate_over_that_with_D_for_every_moving_H": 1.6}}, "electrons_in_HSE06": {"gap of β-Ga₂O₃, eV": 4.19, "start": {"iao_charges": {"F250": -0.5, "H251": 0.45, "Ga58": 1.16, "O185": -0.84}}, "top": {"iao_charges": {"F250": -0.54, "H251": 0.4, "Ga58": 1.15, "O185": -0.79}}, "end": {"iao_charges": {"F250": -0.52, "H251": 0.41, "Ga58": 1.17, "O185": -0.77}}}, "ends_in_HSE06": {"start": [{"atom": "F250", "bonds_angstrom": {"H251": 0.957}}, {"atom": "H251", "bonds_angstrom": {"F250": 0.957}}, {"atom": "Ga58", "bonds_angstrom": {"O203": 1.832, "O145": 1.846, "O138": 1.873, "O149": 1.904, "O185": 2.135}}, {"atom": "O185", "bonds_angstrom": {"Si152": 1.647, "Ga57": 1.946, "Ga58": 2.135}, "bond_angles_degrees": [87.2, 119.8, 128.1]}], "end": [{"atom": "F250", "bonds_angstrom": {"Ga59": 1.95, "Ga58": 1.972}, "bond_angles_degrees": [92.5]}, {"atom": "H251", "bonds_angstrom": {"O185": 0.973}}, {"atom": "Ga58", "bonds_angstrom": {"O203": 1.821, "O145": 1.873, "O149": 1.929, "O138": 1.932, "F250": 1.972, "O185": 2.158}}, {"atom": "O185", "bonds_angstrom": {"H251": 0.973, "Si152": 1.672, "Ga58": 2.158}, "bond_angles_degrees": [110.3, 115.5, 126.2]}]}, "near_atoms_in_HSE06_angstrom": {"start": {"H251": [0.74, 0.48, 1.64], "O185": [0.66, 0.73, -0.79], "F250": [1.47, -0.13, 1.57], "Si152": [1.7, -0.55, -0.85], "Ga58": [-1.32, 0.52, -1.55], "O235": [1.08, -1.91, -0.2], "O198": [-0.37, 1.44, 1.89], "O203": [-1.87, 0.17, 0.16], "O138": [-0.36, -0.64, -2.66], "Si171": [-1.91, 0.95, 1.52], "Ga57": [0.77, 2.4, -1.78], "O145": [-1.02, 2.26, -2.09], "O246": [3.09, 0.11, -0.33], "Si165": [0.25, -3.28, -0.48], "O129": [2.25, -1.17, -2.35], "O189": [-1.23, -3.14, 0.21], "O232": [-0.22, -0.91, 3.64], "O132": [1.95, 1.54, -2.83], "Ga52": [1.26, -0.08, -3.66], "Si169": [0.02, 2.75, 2.78], "O149": [-3.06, 0.17, -2.24], "O220": [-3.57, -1.93, 0.41], "O124": [0.23, -3.48, -2.13], "Si174": [-2.52, -2.99, 1.15], "Ga53": [-0.99, -2.19, -3.48], "O200": [2.52, -0.75, 3.77], "Si164": [1.18, -1.63, 3.94], "Ga59": [-3.62, -1.43, -1.68], "O137": [-2.53, -2.69, -2.44], "O233": [1.25, 2.42, 3.78], "O103": [-0.4, 3.84, -4.44]}, "top, those over 0.1 Å from the start": {"H251": [0.0, 0.0, 0.0], "O185": [0.84, 0.57, -0.54], "F250": [-0.89, -0.75, 0.2], "Si152": [1.89, -0.7, -0.82], "Ga58": [-1.53, 0.49, -1.57], "O235": [1.31, -2.04, -0.1], "O198": [-0.53, 1.56, 1.83], "O203": [-2.39, 1.1, -0.09], "Si171": [-2.09, 1.22, 1.44], "Ga57": [0.77, 2.32, -1.72], "O145": [-0.94, 2.12, -2.2], "O246": [3.23, -0.02, -0.23], "Si165": [0.36, -3.34, -0.42], "O129": [2.32, -1.24, -2.34], "O189": [-1.12, -3.34, 0.28], "O232": [-0.22, -0.82, 3.44], "O132": [1.98, 1.41, -2.68], "O149": [-3.1, -0.01, -2.41], "O220": [-3.45, -2.01, 0.37], "Si174": [-2.43, -3.07, 1.17], "O200": [2.47, -0.66, 3.32], "Si164": [1.18, -1.55, 3.75], "Ga59": [-3.65, -1.56, -1.71], "O137": [-2.5, -2.8, -2.41]}, "end, those over 0.1 Å from the start": {"H251": [0.5, 0.73, 0.34], "O185": [0.56, 0.37, -0.56], "F250": [-1.62, -1.38, -0.86], "Si152": [1.73, -0.8, -0.79], "O235": [1.14, -2.11, -0.05], "O198": [-0.46, 1.47, 1.91], "O203": [-2.19, 0.81, 0.05], "O138": [-0.31, -0.55, -2.8], "Si171": [-2.05, 1.15, 1.54], "Ga57": [0.6, 2.73, -2.54], "O246": [3.03, -0.01, -0.2], "Si165": [0.2, -3.42, -0.38], "O189": [-1.22, -3.45, 0.43], "O232": [-0.28, -0.91, 3.49], "O132": [1.9, 1.51, -2.72], "Si169": [-0.06, 2.73, 2.85], "O149": [-3.07, 0.11, -2.38], "O220": [-3.58, -2.06, 0.51], "O124": [0.15, -3.5, -2.05], "Si174": [-2.56, -3.13, 1.27], "O200": [2.39, -0.68, 3.41], "Si164": [1.13, -1.6, 3.82], "Ga59": [-3.41, -1.5, -1.63], "O137": [-2.54, -2.78, -2.65], "O103": [-0.15, 3.66, -4.2]}}, "other_routes_in_r²SCAN": ["Its top lies 0.96 eV under the given one's, and in it Si181–F250 also forms."], "run_times": ["r²SCAN relaxation in our DFT code (249 atoms): 51 s on 16 vCPUs (AMD EPYC).", "r²SCAN single point with a search for lower states in our DFT code, 4 runs (249 to 251 atoms): 101 to 223 s each on 16 vCPUs (AMD EPYC, Intel Xeon).", "sketches of the reaction's routes from a model of springs: 4 s on 2 vCPUs (AMD EPYC).", "searches for saddles and their ends with a learned potential, and not DFT (251 atoms): 44 s on one shared H100.", "r²SCAN single point in our DFT code, 2 runs (251 atoms): 78 to 98 s each on 16 vCPUs (Intel Xeon).", "r²SCAN relaxation of a reaction's end in our DFT code, 4 runs (251 atoms): 76 to 174 s each on 16 vCPUs (AMD EPYC, AMD EPYC 9755, Intel Xeon 6975P-C).", "r²SCAN elastic band in our DFT code, 2 runs (251 atoms): 694 to 1,207 s each on 16 vCPUs (AMD EPYC, Intel Xeon 6975P-C).", "HSE06 relaxation in our DFT code (249 atoms): 293 s on 16 vCPUs (AMD EPYC).", "HSE06 single point with a search for lower states in our DFT code (249 atoms): 37 s on one H200.", "HSE06 relaxation of a reaction's end in our DFT code, 2 runs (251 atoms): 337 to 407 s each on 16 vCPUs (AMD EPYC).", "HSE06 elastic band in our DFT code (251 atoms): 5,594 s on 32 vCPUs (Intel Xeon).", "HSE06 single point with a search for lower states in our DFT code, 3 runs (251 atoms): 546 to 925 s each on 32 vCPUs (AMD EPYC).", "HISS single point with a search for lower states in our DFT code, 3 runs (251 atoms): 684 to 1,245 s each on 32 vCPUs (AMD EPYC, Intel Xeon).", "HISS single point with a search for lower states in our DFT code (249 atoms): 61 s on one H100.", "RPBE single point with a search for lower states in our DFT code, 4 runs (249 to 251 atoms): 87 to 153 s each on 16 vCPUs (AMD EPYC, Intel Xeon).", "r²SCAN+rVV10 single point with a search for lower states in our DFT code, 4 runs (249 to 251 atoms): 160 to 214 s each on 16 vCPUs (AMD EPYC, Intel Xeon).", "r²SCAN displacements of hydrogen in our DFT code, 3 runs (251 atoms): 155 to 521 s each on 16 vCPUs (AMD EPYC, Intel Xeon, Intel Xeon 6975P-C)."]}